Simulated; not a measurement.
{"formula": "Al5C3N", "space_group": "P6_3mc", "property": "orbital make-up of the electronic states", "method": {"name": "r²SCAN, with Löwdin's projections of the states", "program": "our DFT code", "known_error": "In our tests on 61 crystals, our DFT code and VASP agreed within 0.05 eV on a centre and 1 point on a share nine times in ten, but another choice of orbitals often changes a share by 10 to 60% of itself, and typically moves a centre by 0.1 eV, or by 0.3 for an early metal's d and 0.7 for a metal's p."}, "notes": ["Our DFT code projects the states on free atoms' orbitals, made orthogonal by Löwdin's method, and our own script averages over energy, so counts and shares are approximate.", "A shell's centre is the mean energy of the middle 80% of its filled states, over all its element's atoms, and its marks are the means around their 10% and 90% points. Its count includes its share of the bonds, so a formally empty shell has one too.", "Energies are from the valence-band top, and states are counted down to −12 eV. A shell may have gaps between its marks, so its centre is a mean and needn't be a level. Weight in a distant band can pull a mark far out, and the centre too.", "The shares of the highest filled and the lowest empty state are means over any states that are degenerate with them. Those within 0.3 eV can differ, since a flatter band nearby can outweigh that state.", "The remaining notes are on the crystal's structure and ground state.", "A real form can lie above another if it is made at high pressure or temperature. DFT can also misrank two forms, as r²SCAN puts rutile above anatase, and hcp Co above bcc.", "The gap in r²SCAN is typically 20 to 30% too narrow, by our tests."], "caution": "Some of these results are doubtful; see the notes after them.", "values": {"filled_shells": {"Al 3p": {"electrons_per_atom": 1.2, "centre_eV": -5.3, "lower_mark_eV": -11.1, "upper_mark_eV": -1.7}, "C 2p": {"electrons_per_atom": 3.9, "centre_eV": -3.16, "lower_mark_eV": -6.4, "upper_mark_eV": -0.9}, "N 2p": {"electrons_per_atom": 4.5, "centre_eV": -4.51, "lower_mark_eV": -6.7, "upper_mark_eV": -2.6}}, "shares_within_0.3_eV_of_the_valence_band_top_percent": {"C 2p": 89, "Al 3p": 7, "N 2p": 1, "the rest": 4}, "shares_within_0.3_eV_of_the_conduction_band_bottom_percent": {"Al 3p": 49, "C 2p": 6, "N 2p": 2, "the rest": 43}, "shares_of_the_highest_filled_state_percent": {"C 2p": 92, "Al 3p": 4, "the rest": 4}, "shares_of_the_lowest_empty_state_percent": {"Al 3p": 50, "C 2p": 3, "N 2p": 1, "the rest": 46}}, "structure": {"cell": {"a": 3.289, "c": 21.682}, "sites": [["Al", "2a", 0, 0, 0], ["Al", "2a", 0, 0, 0.1883], ["Al", "2b", "1/3", "2/3", 0.0846], ["Al", "2b", "1/3", "2/3", 0.3028], ["Al", "2b", "1/3", "2/3", 0.8946], ["C", "2a", 0, 0, 0.0985], ["C", "2a", 0, 0, 0.3455], ["C", "2b", "1/3", "2/3", 0.9817], ["N", "2b", "1/3", "2/3", 0.218]], "relaxed_in": "r²SCAN", "starting_structure": "a measured one from the Crystallography Open Database"}, "ground_state": {"method": "r²SCAN", "program": "our DFT code", "energy_above_hull_meV_per_atom": 54, "magnetic_order": "none"}, "notes_on_the_results": {"notes": ["What a shell has below the lowest energy that is counted, as in the 2s bands of N, O and F, is left out, so its count can be short. That limit may run through a band here, so the marks and centres of Al 3p may depend on it.", "The rest of the states lies in shells that aren't named, such as most elements' outer s, or in no orbital, as between the atoms. At the conduction-band bottom it is so large that the named shells are a poor description.", "The remaining notes are on the crystal's structure and ground state.", "Another structure of this formula, one from the Materials Project in space group P6_3/mmc, lies 8 meV per atom below the crystal."]}, "run_times": {"this_property": ["Our DFT code, r²SCAN single point with density of states (18 atoms, 243 k-points, 1,083-point k-mesh for the density of states): 9 s on 16 vCPUs (AMD EPYC)."]}}